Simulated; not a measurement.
{"material": "amorphous Ti₆₀Ta₃₁Ba₉ oxide", "family": "optical oxide films and glasses", "design": {"base": "Ti", "second": "Ba", "second_percent": 9, "third": "Ta", "third_percent": 31, "fourth": null, "fourth_percent": 0}, "nominal_atomic_percent": {"Ba": 2.94, "O": 67.37, "Ta": 10.11, "Ti": 19.58}, "method": "The learned potential PET-MAD-S 1.6 cooled 6 melts of about 100 atoms (starting temperature 3800 to 4500 K) at 84 to 98 K/ps, with its pressure corrected to DFT's, to 45% of their starting temperature, and then to 300 K in a few ps. r²SCAN+rVV10 then relaxed each glass's atoms and volume at 0 K. Springs kept the hot anions from pairing. So fast a quench leaves more disorder than a real glass has, and the composition may really crystallise or unmix. VASP then calculated the cells in r²SCAN+rVV10 at one k-point, without spin. A cell counts as relaxed if no force is over 0.15 eV/Å. A learned potential proposes how the ions follow a strain or a field, and directions in which it slides are pinned. That can leave one cell's modulus a fifth too high. The moduli are Voigt's averages, an upper bound. Neighbours are counted within 1.32 times the cation's usual distance to its three nearest anions, and their means are over the cations. The mean bond length averages each kind of bond's median. The formation energy is from the elements' crystals and molecules, whose runs had their own cutoff and k-meshes, with no correction. The electrons' responses are plain r²SCAN's. The spectrum is of independent electrons on a finer mesh, with the empty bands raised by HSE06's shift. Tauc's line is fitted where α is 30,000 to 200,000 per cm, and no gap is given where it ends well below the cells' lowest transitions. The index is at 633 nm, from ε∞ in a finite field, with that spectrum's dispersion.", "check_against_measurements": {"summary": "Against measurements on dense films and bulk glasses of oxides and oxynitrides, this method's mean error, and its root-mean-square error in a change, were: density 1% low and 5% (45 cases); Young's modulus 18% low and 21% (29 cases); index 1% high and 3% (34 cases); dielectric constant κ 3% low and 37% (76 cases); Tauc gap 13% low and 23% (31 cases, and 1 with no value). Over amorphous materials of all sorts, they were 1% high and 2% for 50 bond lengths, and 1% high and 13% for 53 coordination numbers. No formation energy or thermal conductivity was compared.", "properties": {"density": {"bar": "met", "least_change_taken_as_resolved": "12%"}, "Young's modulus": {"bar": "missed, with an error in a change of 21% (23% among films), against a bar of 11% and 64% for predicting no change", "least_change_taken_as_resolved": "26%"}, "refractive index": {"bar": "missed, with an error in a change of 4.1% among films, against a bar of 3.5% and 19% for predicting no change", "least_change_taken_as_resolved": "7%"}, "dielectric constant κ": {"bar": "missed, with an error in a change of 37% (45% among films), against a bar of 15% and 90% for predicting no change", "least_change_taken_as_resolved": "57%"}, "Tauc gap": {"bar": "missed, with an error in a change of 23%, against a bar of 9% and 39% for predicting no change", "least_change_taken_as_resolved": "26%"}, "mean bond length": {"bar": "missed, with an error in a change of 2.7% among films, against a bar of 2% and 22% for predicting no change", "least_change_taken_as_resolved": "4%"}, "mean coordination number": {"bar": "missed, with an error in a change of 13% (15% among films), against a bar of 10% and 69% for predicting no change", "least_change_taken_as_resolved": "17%"}}}, "density_g_per_cm3": {"mean": 5.506, "standard_error": 0.055, "cells": 6}, "youngs_modulus_gpa": {"mean": 99.429, "standard_error": 4.667, "cells": 6}, "refractive_index": {"mean": 2.231, "standard_error": 0.014, "cells": 4}, "static_dielectric_constant": {"mean": 23.716, "standard_error": 0.624, "cells": 4}, "tauc_gap_ev": {"mean": 4.222, "standard_error": 0.052, "cells": 4}, "mean_coordination": {"mean": 5.99, "standard_error": 0.076, "cells": 6}, "mean_bond_length_angstrom": {"mean": 2.077, "standard_error": 0.013, "cells": 6}, "formation_energy_ev_per_atom": {"mean": -3.237, "standard_error": 0.003, "cells": 6}, "reuss_lower_bound_on_youngs_modulus_gpa": 85.298, "neighbours": {"Ba": {"O": {"number": 9.167, "median_distance_angstrom": 2.853}}, "O": {"Ba": {"number": 0.41, "median_distance_angstrom": 2.853}, "Ta": {"number": 0.896, "median_distance_angstrom": 1.985}, "Ti": {"number": 1.6, "median_distance_angstrom": 1.93}}, "Ta": {"O": {"number": 6.0, "median_distance_angstrom": 1.985}}, "Ti": {"O": {"number": 5.496, "median_distance_angstrom": 1.93}}}, "spectrum": {"note": "Near and below the gap it includes the defect states that so fast a quench leaves.", "photon_energy_ev": [3.2, 3.7, 4.2, 4.7, 5.2, 5.7, 6.2, 6.7, 7.2], "epsilon_2": [0.0, 0.0, 0.025, 0.936, 3.337, 5.332, 5.713, 5.594, 5.444]}, "notes_on_the_results": {"remarks": ["HSE06's highest filled and lowest empty levels at Γ, which may be a defect's, lie 4.19, 4.44, 4.39, 4.15 eV apart in the cells. It puts the six levels on each side of the gap 1.18 eV further apart, on average, than r²SCAN does.", "Tauc's line is fitted to the cells' mean r²SCAN spectrum of independent electrons, raised by that much, where α is 30,000 to 200,000 cm⁻¹. α first reaches 10,000 cm⁻¹ at 4.40 eV and 100,000 cm⁻¹ at 4.80 eV.", "The cells' own indices are 2.235, 2.269, 2.209, 2.210, and those cells' mean density is 5.501 g/cm³."]}, "run_times": ["melt and quench on the learned potential PET-MAD-S 1.6 (with VASP's single points, to correct its pressure), 6 runs (98 to 101 atoms): 6,879 to 9,375 s each on 4 vCPUs (AMD EPYC).", "r²SCAN+rVV10 relaxation in VASP, 6 runs (98 to 101 atoms): 857 to 4,050 s each on 16 vCPUs (AMD EPYC, Intel Xeon).", "r²SCAN response to a field in VASP, 4 runs (98 to 101 atoms): 2,697 to 3,599 s each on 16 vCPUs (AMD EPYC).", "r²SCAN+rVV10 force constants in VASP, 4 runs (98 to 101 atoms): 999 to 1,335 s each on 16 vCPUs (AMD EPYC, Intel Xeon).", "r²SCAN+rVV10 elastic constants in VASP, 6 runs (98 to 101 atoms): 926 to 1,793 s each on 16 vCPUs (AMD EPYC, Intel Xeon).", "HSE06 levels in VASP, 4 runs (98 to 101 atoms): 224 to 494 s each on 16 vCPUs (AMD EPYC, Intel Xeon).", "r²SCAN optical spectrum in VASP, 4 runs (98 to 101 atoms): 882 to 1,172 s each on 16 vCPUs (AMD EPYC, Intel Xeon)."]}